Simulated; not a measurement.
{"formula": "TiNi5Al4", "space_group": "P4/mmm", "property": "altermagnetism and spin splitting", "method": {"name": "r²SCAN", "program": "dft", "known_error": "Its classing of a given order agreed with a second analysis for all 137 antiferromagnets in our tests, so it is as sure as the calculated order and structure."}, "notes": ["The remaining notes are on the crystal's structure and ground state.", "r²SCAN can give a metal moments that are too large, or that the real one lacks, and can choose the wrong order."], "caution": "The crystal's structure or ground state is in some doubt; see the notes after the results.", "structure": {"cell": {"a": 2.843, "c": 14.919}, "sites": [["Ti", "1a", 0, 0, 0], ["Ni", "1d", 0.5, 0.5, 0.5], ["Ni", "2h", 0.5, 0.5, 0.1136], ["Ni", "2h", 0.5, 0.5, 0.3069], ["Al", "2g", 0, 0, 0.2088], ["Al", "2g", 0, 0, 0.4034]], "relaxed_in": "r²SCAN", "starting_structure": "a calculated one from the Alexandria database"}, "values": {"is_altermagnet": false, "largest_spin_moment_within_a_sphere_μB": 0.45}, "ground_state": {"method": "r²SCAN", "program": "dft", "energy_above_hull_meV_per_atom": 45, "magnetic_order": "antiferromagnetic", "kind_of_order_is_decided_in_this_method": false}, "notes_on_the_results": {"notes": ["In the calculated order, spins are parallel out to 14.50 Å, and opposed in all of the Ti–Ti pairs at 14.92 Å and in all at 15.19 Å. The real crystal's pattern can be another.", "It isn't an altermagnet, since a translation takes one spin's atoms to the other's, which makes the two spins' bands the same at every k-point. None of the orders that were searched is one.", "The remaining notes are on the crystal's structure and ground state.", "The magnetic order is undecided, since the lowest states are too close to rank with confidence."]}}